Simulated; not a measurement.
{"formula": "Ag3PO4", "space_group": "P-43n", "property": "relaxed structure and ground state", "method": {"name": "r²SCAN", "program": "VASP 6.6.1", "in_general": "The crystal is relaxed with density functional theory in VASP, a plane-wave PAW code, using r²SCAN, a meta-GGA functional, with spin. DFT starts from a learned potential's guess (PET-MAD or PET-OMat) where that lies near the starting structure, and from the starting structure too where the guess goes far. A few collinear magnetic orders are tried wherever a moment survives, and the relaxation keeps the starting symmetry unless such an order lowers it. All this is at 0 K, for perfectly ordered crystals, without zero-point energy, spin–orbit coupling, a Hubbard U or long-range dispersion forces. VASP gives the energies, forces and stresses, and our own optimiser moves the atoms and the cell, with the stress corrected for the finite cutoff."}, "values": {"volume_Å3_per_atom": 13.62, "density_g_per_cm3": 6.38, "formation_energy_eV_per_atom": -1.226, "cohesive_energy_eV_per_atom": 4.13, "band_gap_eV": 0.59, "least_direct_gap_eV": 0.72, "magnetic_order": "none"}, "structure": {"cell": {"a": 6.018}, "sites": [["Ag", "6c", 0.25, 0.5, 0], ["P", "2a", 0, 0, 0], ["O", "8e", 0.1487, 0.1487, 0.1487]], "relaxed_in": "r²SCAN", "starting_structure": "a measured one from the Crystallography Open Database", "before_relaxation": {"space_group": "P-43n", "cell": {"a": 6.026}, "sites": [["Ag", "6c", 0.25, 0.5, 0], ["P", "2a", 0, 0, 0], ["O", "8e", 0.1486, 0.1486, 0.1486]]}}, "measured": ["Measured at an unlisted temperature: a = 6.026 Å (Masse et al., Zeitschrift für Kristallographie 144, 76, 1976; COD 1007043). The relaxed volume is 0.4% smaller. In the measured cell, the relaxed fractional coordinates put every atom within 0.01 Å of its measured place."], "notes_on_the_results": {"notes": ["Relaxed Ag₃PO₄: space group P-43n, 16 atoms in the primitive cell, 13.62 Å³ per atom, 6.38 g/cm³", "Neighbours: Ag has 4 O at 2.38 Å and 2 Ag at 3.01 Å [AgO₄, with angles of 94 and 150°]. P has 4 O at 1.55 Å. O has 1 P at 1.55 Å and 3 Ag at 2.38 Å.", "Formation energy: −1.226 eV per atom, from fcc Ag (space group Fm-3m), black P (space group Cmce; measured enthalpies start from red P or else from white P, which lies higher) and O₂ molecules.", "Magnetism: no moments. No lower state came from starting with parallel or opposed spins.", "Band gap (r²SCAN): 0.59 eV, indirect, from M to Γ. The least direct gap is 0.72 eV, at Γ."]}, "run_times": {"this_calculation": ["VASP, r²SCAN single point, 5 runs (16 atoms): from 1.8 min (3×3×3 k-mesh, spin-polarised, light settings) to 4.8 min (54 k-points, spin-polarised, light settings) on 4 vCPUs, summing to 14 min.", "The learned potential PET-OMat, finite-difference Hessian to precondition DFT's relaxation (16 atoms): 10 s on 4 vCPUs (AMD EPYC).", "VASP, r²SCAN relaxation (16 atoms, 54 k-points, 2 steps): 3.9 min on 4 vCPUs (AMD EPYC).", "VASP, r²SCAN single point with band energies (16 atoms, 5×5×5 k-mesh, bands at 42 k-points): 5.8 min on 4 vCPUs (Intel Xeon).", "Together these used 95 vCPU-minutes."]}}